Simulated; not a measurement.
{"formula": "AgCoF3", "space_group": "P-1", "property": "dielectric response", "method": {"name": "r²SCAN+U (U = 2.3 eV on Co) finite displacements for the vibrations and the Born charges, by forces and Berry phases, and HSE06 perturbation theory for the electronic permittivity, at 0 K, in its magnetic order and averaged over that order's domains", "program": "dft", "known_error": "In our tests of this method on magnetic insulators in which HSE06 gave a value, most of them with a U, the electronic permittivity was typically 5% from the measured one (12 crystals, whose mean errors reached 10%), and the static one typically 7% (15, many measured at room temperature, whose mean errors reached 21%)."}, "notes": ["Perturbation theory here doesn't take r²SCAN with spin, so the electronic permittivity is HSE06's, on the same structure.", "The indices and the reflectance, at normal incidence, hold well below the gap and above the vibrations, and the polarisability is by Clausius and Mossotti's relation. A single permittivity is a mean over directions, and the single index and the reflectance follow from the mean electronic permittivity. The principal indices are listed lowest first, and the birefringence is their spread.", "Tensors have x along a and y in the plane of a and b, and a Born tensor is that of the atom at its site's listed position, with a row for each direction of the field. An element's sites are numbered in the structure's order.", "The listed frequencies are harmonic, at Γ and transverse, with each degenerate set given once. Stability away from Γ wasn't calculated.", "The remaining notes are on the crystal's structure and ground state.", "The crystal's structure is within 0.1 Å of space group R-3.", "In our tests on five chlorides and bromides, the gap in r²SCAN with a U was up to 1.5 eV too narrow. We have tested no fluoride, whose gap may be several eV too narrow.", "r²SCAN+U can choose the wrong magnetic order, or give one to a crystal that really has none.", "With a U, an order of the d orbitals can distort a crystal far more than it really does."], "caution": "The crystal's structure or ground state is in some doubt; see the notes after the results.", "values": {"static_permittivity": 6.7, "electronic_permittivity": 2.57, "ionic_permittivity": 4.13, "refractive_index": 1.6, "principal_refractive_indices": [1.602, 1.605, 1.606], "birefringence": 0.005, "reflectance_below_the_gap": 0.054, "electronic_polarisability_Å3_per_formula_unit": 5.71, "static_permittivity_tensor": [[7.02, -0.04, 0.15], [-0.04, 6.69, 0.11], [0.15, 0.11, 6.4]], "electronic_permittivity_tensor": [[2.57, 0.01, 0], [0.01, 2.57, 0], [0, 0, 2.58]], "born_charges_e": [{"site": "Ag", "mean": 1.37, "tensor": [[1.31, 0.03, -0.01], [-0.04, 1.31, 0], [-0.01, 0, 1.49]]}, {"site": "Co", "mean": 2.22, "tensor": [[2.28, -0.06, 0.01], [0.04, 2.27, 0.03], [0.01, 0.02, 2.11]]}, {"site": "F1", "mean": -1.2, "tensor": [[-1.3, 0.12, 0.01], [0.12, -1.09, 0.33], [0.06, 0.34, -1.21]]}, {"site": "F2", "mean": -1.2, "tensor": [[-1.25, -0.14, 0.3], [-0.15, -1.14, -0.19], [0.25, -0.23, -1.2]]}, {"site": "F3", "mean": -1.2, "tensor": [[-1.05, 0.04, -0.31], [0.04, -1.34, -0.17], [-0.3, -0.13, -1.2]]}], "infrared_active_frequencies_cm-1": [94, 96, 125, 176, 177, 211, 272, 281, 329, 344, 369, 411], "permittivity_that_each_adds": [0.56, 0.5, 0.76, 0.24, 0.23, 0.01, 0.26, 0.1, 0.46, 0.52, 0.49, 0.01], "other_optical_frequencies_cm-1": [71, 72, 74, 119, 138, 156, 178, 222, 235, 256, 258, 362, 384, 386, 430], "highest_polar_longitudinal_frequency_cm-1": 472}, "structure": {"cell": {"a": 5.379, "b": 5.397, "c": 6.305, "alpha": 65.3, "beta": 65.14, "gamma": 60.15}, "sites": [["Ag", "2i", 0.1412, 0.1459, 0.0667], ["Co", "2i", 0.338, 0.337, 0.4862], ["F", "2i", 0.0608, 0.6977, 0.2939], ["F", "2i", 0.3084, 0.5432, 0.7109], ["F", "2i", 0.4595, 0.0609, 0.2875]], "relaxed_in": "r²SCAN+U (U = 2.3 eV on Co)", "starting_structure": "a calculated one from the Alexandria database"}, "ground_state": {"method": "r²SCAN+U", "program": "dft", "energy_above_hull_meV_per_atom": 40, "magnetic_order": "ferromagnetic", "kind_of_order_is_decided_in_this_method": false}, "notes_on_the_results": {"notes": ["Of the 4.13 that the ions add to the mean permittivity, 0.76 comes from the vibration at 125 cm⁻¹ (kinetic energy 51% F and 40% Ag), 0.56 from that at 94 cm⁻¹ (51% Ag, 27% Co and 22% F) and 0.52 from that at 344 cm⁻¹ (67% F and 33% Co). The polar vibrations' mean frequency, weighted by what each adds and taken over inverse squares, is 144 cm⁻¹.", "The lowest optical vibration's kinetic energy is 93% Ag, and the highest one's 99% F.", "The structure's symmetry forbids piezoelectricity.", "For comparison, the crystal was relaxed again and calculated wholly in PBEsol, with a U of 3.32 eV on Co. Its volume there is 1.0% smaller. Its gap on the k-mesh is then 1.27 eV. That gives a mean electronic permittivity of 3.17 and a static one of 7.87, with the lowest vibration at 62 cm⁻¹. That relaxation, and any run in PBEsol with phonons or Berry phases, count in this record's times, but not in its values.", "The remaining notes are on the crystal's structure and ground state.", "The crystal's relaxation began in space group R-3 with 10 atoms in the primitive cell, and didn't keep that symmetry.", "The crystal lies 40 meV per atom above another structure of this formula, one from our own calculations in space group C2/c.", "The magnetic order is undecided, since the lowest states are too close to rank with confidence.", "The gap depends on the order: in r²SCAN+U and on the same k-points, another state, with opposed spins and no net moment, has a gap that is 0.12 eV wider."]}, "run_times": {"this_property": ["r²SCAN+U finite-difference Γ-point phonons with their ground state (10 atoms, 5×5×5 k-mesh, spin-polarised): 14 min on 16 vCPUs (Intel Xeon).", "r²SCAN+U single point with Berry-phase polarisation, 61 runs (10 atoms, 180 k-points, spin-polarised): 16 to 63 s each on 16 vCPUs, summing to 31 min.", "HSE06 single point (10 atoms, 48 k-points, spin-polarised): 5.9 min on 16 vCPUs (Intel Xeon).", "HSE06 DFPT permittivity and Born charges with their ground state (10 atoms, 48 k-points, further k-points of its own for the field's response, spin-polarised): 26 min on 16 vCPUs (Intel Xeon).", "PBEsol+U single point, 4 runs (10 atoms, spin-polarised): from 13 s (48 k-points, light settings) to 50 s (80 k-points) on 4 vCPUs (Intel Xeon), summing to 1.9 min.", "PBEsol+U search for the lowest filling of the orbitals, 2 runs (10 atoms, 3×3×3 k-mesh, spin-polarised, light settings): 15 s to 3.0 min each on 4 vCPUs (Intel Xeon).", "PBEsol+U relaxation, 2 runs (10 atoms, spin-polarised): 39 s (80 k-points, 9 steps) and 46 s (294 k-points, 2 steps) on 16 vCPUs (Intel Xeon).", "PBEsol+U single point with band energies, 3 runs (10 atoms, 294 k-points, spin-polarised): from 37 s (bands at 15 k-points) to 49 s (bands at 22 k-points) on 16 vCPUs (Intel Xeon), summing to 2.2 min.", "PBEsol+U DFPT Γ-point phonons, permittivity and Born charges with their ground state (10 atoms, 180 k-points, 6×6×6 k-mesh for the field's response in a reduced basis, 800-point k-mesh for the sum of the electric susceptibility, spin-polarised): 88 min on 16 vCPUs (Intel Xeon).", "Together these used 45 vCPU-hours."]}}